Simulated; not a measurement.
{"material": "Ni2VAl", "structure_type": "Heusler", "space_group": "Fm-3m (225)", "method": "Plane-wave PAW DFT, on a perfect, fully ordered crystal. r²SCAN, PBEsol and RPBE each relaxed it at 0 K within its space group, and searched its primitive cell for a lower electronic or magnetic state. Each keeps its own lattice. The main method is r²SCAN, whose lattice and moments any further method takes, with no such search. Spin–orbit coupling is left out unless it's named. The linearised Boltzmann equation was solved with harmonic phonons and their couplings from density-functional perturbation theory. It leaves out thermal expansion, anharmonicity, defects, and scattering by other electrons or by spins. A mean resistivity is that of the mean conductivity. A mean free path is the Fermi surface's ρλ over the resistivity, unless it's weighted by the current.", "lab_check": "This method missed its lab check. At room temperature the main method differed from the measured phonon-limited resistivities of 10 compounds by a factor of 1.6 on average (7 too low). Studies of one compound can differ by 70%. It differed from 16 less certain values, most of which include defects' resistance, by a factor of 1.9 on average (15 too low).", "conventional_cell_by_method": {"r²SCAN": {"a_A": 5.7484}, "PBEsol": {"a_A": 5.7316}, "RPBE": {"a_A": 5.8477}}, "primitive_cell_in_r²SCAN": {"vectors_A": [[0.0, 2.8742, 2.8742], [2.8742, 0.0, 2.8742], [2.8742, 2.8742, 0.0]], "fractional_sites": [["Al", 0.0, 0.0, 0.0], ["V", 0.5, 0.5, 0.5], ["Ni", 0.25, 0.25, 0.25], ["Ni", 0.75, 0.75, 0.75]]}, "doubts": ["Some of these results are doubtful; see the notes after them."], "no_result_at_295_K": {"r²SCAN": "Its harmonic phonons have imaginary modes, of up to 6.6i meV, beside which the resistivity has no converged value. With any such modes left out, the bulk's mean came to 105 µΩ cm at 295 K, which may be far off.", "PBEsol": "Its harmonic phonons have imaginary modes, of up to 7.2i meV, beside which the resistivity has no converged value. With any such modes left out, the bulk's mean came to 108 µΩ cm at 295 K, which may be far off.", "RPBE": "Its harmonic phonons have imaginary modes, of up to 5.9i meV, beside which the resistivity has no converged value. With any such modes left out, the bulk's mean came to 115 µΩ cm at 295 K, which may be far off."}, "no_result_at_373_K": {"r²SCAN": "Its harmonic phonons have imaginary modes, of up to 6.4i meV, beside which the resistivity has no converged value. With any such modes left out, the bulk's mean came to 134 µΩ cm at 373 K, which may be far off.", "PBEsol": "Its harmonic phonons have imaginary modes, of up to 7i meV, beside which the resistivity has no converged value. With any such modes left out, the bulk's mean came to 135 µΩ cm at 373 K, which may be far off.", "RPBE": "Its harmonic phonons have imaginary modes, of up to 5.7i meV, beside which the resistivity has no converged value. With any such modes left out, the bulk's mean came to 144 µΩ cm at 373 K, which may be far off."}, "no_result_at_673_K": {"r²SCAN": "Its harmonic phonons have imaginary modes, of up to 5.2i meV, beside which the resistivity has no converged value. With any such modes left out, the bulk's mean came to 238 µΩ cm at 673 K, which may be far off.", "PBEsol": "Its harmonic phonons have imaginary modes, of up to 6.1i meV, beside which the resistivity has no converged value. With any such modes left out, the bulk's mean came to 231 µΩ cm at 673 K, which may be far off.", "RPBE": "Its harmonic phonons have imaginary modes, of up to 4.5i meV, beside which the resistivity has no converged value. With any such modes left out, the bulk's mean came to 247 µΩ cm at 673 K, which may be far off."}, "notes_on_the_results": {"doubts": ["In PBEsol the program warned that its phonons hadn't converged with their meshes.", "Its lattice has imaginary harmonic phonons at 295 K in r²SCAN, PBEsol and RPBE, of up to 7.2i meV. Whether the real crystal keeps this structure wasn't calculated."]}, "run_times": ["r²SCAN relaxation of the crystal, with a search for lower electronic states, in the DFT code (4 atoms): 38 s on 32 vCPUs (AMD EPYC).", "PBEsol relaxation of the crystal, with a search for lower electronic states, in the DFT code (4 atoms): 37 s on 32 vCPUs (AMD EPYC).", "RPBE relaxation of the crystal, with a search for lower electronic states, in the DFT code (4 atoms): 39 s on 32 vCPUs (AMD EPYC).", "r²SCAN phonons and phonon-limited resistivity, in the DFT code, 3 runs (4 atoms): 306 to 1,015 s each on 32 vCPUs (AMD EPYC, Intel Xeon).", "PBEsol phonons and phonon-limited resistivity, in the DFT code, 2 runs (4 atoms): 168 to 280 s each on 32 vCPUs (AMD EPYC).", "RPBE phonons and phonon-limited resistivity, in the DFT code, 2 runs (4 atoms): 211 to 250 s each on 32 vCPUs (AMD EPYC)."]}